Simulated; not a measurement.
{"formula": "HoBi2O4I", "space_group": "P4/mmm", "property": "phonon spectrum", "method": {"name": "harmonic phonons by finite displacements in r²SCAN", "program": "Our DFT code for the forces and phonopy 4.13 for the interpolation, with our own scripts for the force constants and sums", "known_error": "In our tests of r²SCAN on insulators without moments, the highest optical frequency at Γ, without any longitudinal shift, was typically 1.3% from the measured one (91 crystals) and the entropy at 298 K 1.2% (62), with nine in ten within about 6 and 4%, but one soft polar mode was 30% too low."}, "notes": ["The force constants are from frozen waves at 7 distinct wavevectors, on a superlattice that is at least 11 Å across.", "The LO–TO splitting is from Born charges and ε∞ found by perturbation theory in our DFT code with r²SCAN.", "The sums over the modes are given whether or not the crystal survives to each temperature, and leave out anharmonicity and thermal expansion.", "The sums also lack the part of the 4f electrons that are held in the core.", "An instability between the calculated wavevectors could be missed, as could a weak one to a uniform strain.", "The Debye temperature is that of a Debye spectrum with the same mean frequency, and can lie far from the usual one, which rests on the sound waves.", "The dispersion's lines are in the reciprocal axes of the conventional cell, and run from Γ up to the wave that doubles the primitive cell. A point with * is interpolated, which is least sure for the lowest branches, and can make a real mode imaginary. At ζ = 0 the longitudinal modes have their shift for that direction.", "The vibrations are calculated without spin–orbit coupling, which can shift them with such heavy atoms.", "Our tests of these vibrations against measurement had no crystal with a partly filled 4f shell in the core.", "The remaining notes are on the crystal's structure and ground state.", "Ho is calculated as trivalent, with its 4f electrons held in the core, so their moment and levels are left out. Its PAW file is pslibrary's, regenerated with an added f projector that was set by agreement with VASP.", "The gap in r²SCAN is typically 20 to 30% too narrow, by our tests.", "With spin–orbit coupling a gap in r²SCAN is usually too narrow, so it needn't be nearer the real one than the gap without.", "The ground state's values with spin–orbit coupling are our DFT code's without it, plus the changes that VASP finds in r²SCAN, since our DFT code can't add it with our PAW files that hold 4f electrons in the core."], "caution": "The crystal's structure or ground state is in some doubt; see the notes after the results.", "structure": {"cell": {"a": 3.898, "c": 9.672}, "sites": [["Ho", "1a", 0, 0, 0], ["Bi", "2h", 0.5, 0.5, 0.2537], ["O", "4i", 0, 0.5, 0.1404], ["I", "1b", 0, 0, 0.5]], "relaxed_in": "r²SCAN", "starting_structure": "a measured one from the Crystallography Open Database"}, "values": {"has_imaginary_modes": false, "highest_frequency_cm-1": 570, "optical_frequencies_at_gamma_cm-1": [58, 58, 58, 58, 67, 104, 104, 124, 189, 258, 258, 266, 266, 301, 400, 435, 454, 454, 454, 454, 541], "frequencies_at_zone_boundary_cm-1": {"Z": [23, 23, 40, 44, 44, 64, 64, 77, 104, 104, 128, 191, 260, 260, 264, 264, 302, 435, 454, 454, 454, 454, 517, 541], "X": [52, 58, 70, 72, 72, 87, 99, 100, 101, 143, 161, 163, 240, 359, 366, 377, 378, 394, 403, 414, 444, 481, 497, 503], "R": [52, 59, 70, 71, 78, 88, 91, 100, 107, 134, 163, 165, 241, 360, 367, 374, 379, 394, 403, 412, 448, 472, 496, 510], "M": [60, 93, 93, 99, 99, 109, 111, 123, 135, 135, 165, 177, 177, 238, 260, 279, 281, 281, 395, 395, 454, 533, 539, 570], "A": [61, 95, 95, 98, 98, 109, 115, 118, 135, 135, 165, 177, 177, 238, 260, 278, 281, 281, 395, 395, 458, 531, 546, 564]}, "dispersion_cm-1": {"(ζ, 0, 0)": {"ζ = 0": [0, 0, 0, 58, 58, 58, 67, 68, 104, 106, 124, 189, 258, 266, 266, 301, 396, 400, 435, 454, 454, 454, 522, 541], "ζ = 1/8*": [19, 30, 45, 59, 61, 62, 75, 76, 103, 110, 128, 178, 269, 273, 276, 306, 398, 400, 429, 451, 451, 460, 521, 537], "ζ = 1/4*": [42, 49, 59, 63, 68, 79, 88, 92, 102, 118, 143, 164, 263, 299, 305, 329, 392, 407, 421, 440, 442, 471, 515, 525], "ζ = 3/8*": [53, 57, 63, 69, 70, 88, 96, 100, 100, 135, 158, 160, 247, 337, 344, 352, 385, 405, 419, 427, 432, 479, 505, 509], "ζ = 1/2": [52, 58, 70, 72, 72, 87, 99, 100, 101, 143, 161, 163, 240, 359, 366, 377, 378, 394, 403, 414, 444, 481, 497, 503]}, "(ζ, ζ, 0)": {"ζ = 0": [0, 0, 0, 58, 58, 58, 67, 68, 104, 106, 124, 189, 258, 266, 266, 301, 396, 400, 435, 454, 454, 454, 522, 541], "ζ = 1/8*": [27, 32, 61, 61, 67, 73, 76, 84, 102, 118, 129, 173, 247, 253, 298, 312, 399, 413, 418, 441, 452, 471, 523, 535], "ζ = 1/4*": [57, 62, 62, 83, 84, 89, 94, 98, 112, 146, 148, 158, 221, 248, 274, 325, 373, 394, 422, 432, 434, 509, 517, 542], "ζ = 3/8*": [59, 85, 91, 94, 95, 95, 102, 118, 121, 145, 169, 170, 210, 229, 257, 298, 309, 322, 409, 413, 446, 527, 533, 560], "ζ = 1/2": [60, 93, 93, 99, 99, 109, 111, 123, 135, 135, 165, 177, 177, 238, 260, 279, 281, 281, 395, 395, 454, 533, 539, 570]}, "(0, 0, ζ)": {"ζ = 0": [0, 0, 0, 58, 58, 58, 58, 93, 104, 104, 124, 191, 258, 258, 266, 266, 301, 435, 454, 454, 454, 454, 517, 541], "ζ = 1/8*": [8, 8, 13, 54, 54, 61, 61, 91, 104, 104, 124, 191, 259, 259, 265, 265, 302, 435, 454, 454, 454, 454, 517, 541], "ζ = 1/4*": [15, 15, 26, 50, 50, 63, 63, 86, 104, 104, 126, 191, 259, 259, 265, 265, 302, 435, 454, 454, 454, 454, 517, 541], "ζ = 3/8*": [21, 21, 36, 46, 46, 64, 64, 80, 104, 104, 128, 191, 260, 260, 264, 264, 302, 435, 454, 454, 454, 454, 517, 541], "ζ = 1/2": [23, 23, 40, 44, 44, 64, 64, 77, 104, 104, 128, 191, 260, 260, 264, 264, 302, 435, 454, 454, 454, 454, 517, 541]}}, "density_of_states": {"bin_width_cm-1": 40, "percent_of_modes": [1, 16, 20, 8, 5, 2, 6, 6, 5, 4, 11, 5, 6, 5, 0]}, "mean_frequency_cm-1": 245, "mean_frequency_by_element_cm-1": {"Ho": 123, "Bi": 113, "O": 385, "I": 73}, "debye_temperature_of_the_mean_frequency_K": 471, "widest_gap_cm-1": 0, "zero_point_energy_meV_per_atom": 45.6, "vibrational_free_energy_meV_per_atom": {"50 K": 45, "100 K": 41, "200 K": 24, "298 K": -2, "600 K": -122, "1000 K": -338}, "vibrational_entropy_J_per_K_mol_atoms": {"50 K": 4.0, "100 K": 10.7, "200 K": 21.5, "298 K": 29.5, "600 K": 45.6, "1000 K": 58.0}, "isochoric_heat_capacity_J_per_K_mol_atoms": {"50 K": 7.0, "100 K": 12.4, "200 K": 18.7, "298 K": 21.5, "600 K": 24.0, "1000 K": 24.6}, "isochoric_specific_heat_at_298_K_J_per_g_K": 0.222, "mean_on_site_force_constant_N_per_m": {"Ho": 176, "Bi": 208, "O": 151, "I": 44}, "rms_displacement_along_one_axis_at_298_K_Å": {"Ho": 0.077, "Bi": 0.075, "O": 0.085, "I": 0.115}, "rms_displacement_along_one_axis_at_0_K_Å": {"Ho": 0.032, "Bi": 0.03, "O": 0.056, "I": 0.044}, "rms_displacement_by_axis_at_298_K_Å": {"Ho": {"c": 0.089, "perpendicular to c": 0.071}, "Bi": {"c": 0.077, "perpendicular to c": 0.074}, "O": {"c": 0.095, "perpendicular to c": 0.08}, "I": {"c": 0.131, "perpendicular to c": 0.106}}}, "ground_state": {"method": "r²SCAN", "program": "our DFT code", "energy_above_hull_meV_per_atom": 0, "magnetic_order_without_4f_moments": "none"}, "notes_on_the_results": {"notes": ["The optical frequencies at Γ are without the shift of the longitudinal modes, which takes none above the highest.", "The zone's boundary is listed only where a wave doubles the cell. The softest mode there has 66% of its kinetic energy on Bi and 25% on Ho, and moves the atoms mostly perpendicular to c.", "The spectrum has no gap wider than 6 cm⁻¹.", "The remaining notes are on the crystal's structure and ground state.", "The ground state's band edges weren't searched for again with spin–orbit coupling, so its gap with that may be too wide."]}, "run_times": {"this_property": ["Our DFT code, r²SCAN single point, 9 runs (8 atoms, 144 k-points): 10 to 23 s each on 4 vCPUs (AMD EPYC), summing to 3.0 min.", "Our DFT code, r²SCAN single point, 24 runs: from 15 s (16 atoms, 72 k-points) to 33 s (32 atoms, 36 k-points) on 16 vCPUs (AMD EPYC), summing to 8.5 min.", "Our DFT code, r²SCAN DFPT permittivity and Born charges with their ground state (8 atoms, 100 k-points, 400-point k-mesh for the field's response in a reduced basis, 864-point k-mesh for the sum of the electric susceptibility): 2.0 min on 4 vCPUs (AMD EPYC).", "phonopy, phonon spectrum and thermal properties from given force constants (8 atoms): 1 s on 4 vCPUs (AMD EPYC).", "phonopy, phonon density of states from given force constants (8 atoms): 2 s on 4 vCPUs (AMD EPYC).", "phonopy, phonon dispersion from given force constants (8 atoms): 2 s on 4 vCPUs (AMD EPYC).", "Together these used 2.6 vCPU-hours."]}}